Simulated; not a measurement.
{"formula": "Ni2CuGa2", "space_group": "P4/mbm", "property": "relaxed structure and formation energy", "method": {"name": "r²SCAN", "program": "dft", "known_error": "On alloys and other crystals with few anions or none in our tests, it missed measured formation enthalpies by 0.05 eV per atom and volumes by 1.5% on average. Its competing phases and elements may have used any of our builds. Put on one zero, their energies agreed within 0.13 meV per atom in nine of ten, but about one magnetic run in fifty ended in another state."}, "notes": ["A learned potential took the relaxation's first steps, and DFT finished it. No distortion of lower symmetry was looked for, except any that an order of spins or orbitals brings, so the crystal may be unstable against one.", "The hull is built from a list of measured and predicted phases of these elements, in the same method. Most of those were relaxed by a learned potential and then loosely by DFT, which in a few left the potential's cell as it was.", "In our tests the cohesive energies of 22 transition metals missed by 0.4 eV per atom on average, and a compound carries its elements' errors in proportion.", "The states at the Fermi level are averaged over about 0.1 eV.", "The formation energy is relative to ferromagnetic fcc Ni, fcc Cu and α-Ga.", "Our list of phases has no other structure of this formula, so none was compared."], "values": {"formation_energy_eV_per_atom": -0.225, "energy_above_hull_meV_per_atom": 96, "cohesive_energy_eV_per_atom": 4.0, "band_gap_eV": 0.0, "states_at_fermi_level_per_eV_per_atom": 0.41, "unenhanced_sommerfeld_coefficient_mJ_per_K2_per_mol_of_atoms": 0.98, "density_g_per_cm3": 8.58, "volume_Å3_per_atom": 12.4, "magnetic_order": "none", "dimensions_of_bonding": 3, "is_polar": false, "nearest_neighbours_Å": {"Ni–Ga": 2.35, "Ni–Cu": 2.63}, "neighbours": {"Ni": "6 Ga (2 at 2.35 and 4 at 2.44 Å), 3 Ni (1 at 2.58 and 2 at 2.71 Å) and 2 Cu at 2.63 Å", "Cu": "4 Ni at 2.63 Å, 2 Cu at 2.71 Å and 8 Ga at 2.87 Å", "Ga": "6 Ni (2 at 2.35 and 4 at 2.44 Å), 2 Ga at 2.71 Å and 4 Cu at 2.87 Å"}, "lowest_mixture_of_other_formulas": [{"formula": "NiGa", "space_group": "P6/mmm", "share_of_atoms": 0.8, "formation_energy_eV_per_atom": -0.402, "structure_is_by_analogy": true}, {"formula": "Cu", "share_of_atoms": 0.2}], "energy_above_that_mixture_meV_per_atom": 96}, "structure": {"cell": {"a": 6.762, "c": 2.712}, "sites": [["Ni", "4g", 0.1347, 0.6347, 0], ["Cu", "2a", 0, 0, 0], ["Ga", "4h", 0.3361, 0.8361, 0.5]], "relaxed_in": "r²SCAN", "before_relaxation": {"source": "a calculated one from the Alexandria database", "space_group": "P4/mbm", "cell": {"a": 6.856, "c": 2.744}, "sites": [["Ni", "4g", 0.1335, 0.6335, 0], ["Cu", "2a", 0, 0, 0], ["Ga", "4h", 0.3349, 0.8349, 0.5]]}}, "notes_on_the_results": {"notes": ["The NiGa in the mixture lies 41 meV per atom below a measured form, which is in space group Pm-3m (COD 1523760).", "No lower state came from starting with parallel or opposed spins."]}, "run_times": {"relaxation_and_ground_state": ["The learned potential PET-OMat, first guess at the structure, which DFT may not use (10 atoms): 15 s on 4 vCPUs (AMD EPYC).", "r²SCAN single point, 12 runs: from 7 s (10 atoms, 252 k-points, light settings) to 24 s (10 atoms, 252 k-points, spin-polarised, light settings) on 4 vCPUs (Intel Xeon), summing to 2.9 min.", "r²SCAN single point (20 atoms, 160 k-points, spin-polarised, light settings): 37 s on 16 vCPUs (Intel Xeon).", "r²SCAN relaxation (10 atoms, 288 k-points, 6 steps): 20 s on 4 vCPUs (Intel Xeon).", "r²SCAN single point with band energies (10 atoms, 320 k-points, bands at 188 k-points): 8 s on 16 vCPUs (Intel Xeon).", "Together these used 26 vCPU-minutes."]}}